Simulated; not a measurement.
{"formula": "PbSc2Se4", "space_group": "Pnma", "property": "orbital make-up of the electronic states", "method": {"name": "r²SCAN+rVV10, with Löwdin's projections of the states", "program": "our DFT code", "known_error": "In our tests on 61 crystals, our DFT code and VASP agreed within 0.05 eV on a centre and 1 point on a share nine times in ten, but another choice of orbitals often changes a share by 10 to 60% of itself, and typically moves a centre by 0.1 eV, or by 0.3 for an early metal's d and 0.7 for a metal's p."}, "notes": ["Our DFT code projects the states on free atoms' orbitals, made orthogonal by Löwdin's method, and our own script averages over energy, so counts and shares are approximate.", "A shell's centre is the mean energy of the middle 80% of its filled states, over all its element's atoms, and its marks are the means around their 10% and 90% points. Its count includes its share of the bonds, so a formally empty shell has one too.", "Energies are from the valence-band top, and states are counted down to −17 eV. A shell may have gaps between its marks, so its centre is a mean and needn't be a level. Weight in a distant band can pull a mark far out, and the centre too.", "The shares of the highest filled and the lowest empty state are means over any states that are degenerate with them. Those within 0.3 eV can differ, since a flatter band nearby can outweigh that state.", "The rest of the states lies in shells that aren't named, such as most elements' outer s, or in no orbital, as between the atoms. Most metals' empty p shells aren't projected on, so their neighbours' counts and shares take in part of that weight.", "The d shell of Sc is wide enough to take in part of the neighbours' states, so its weight in the filled states can be too high.", "These states are calculated without spin–orbit coupling, which would split Pb 6p and Se 4p.", "The remaining notes are on the crystal's structure and ground state.", "Without spin–orbit coupling, the gap in r²SCAN+rVV10 of a compound of Pb, Bi or Po can be far wider than the real one, as it is in PbTe and Bi₂Te₃.", "With spin–orbit coupling a gap in r²SCAN+rVV10 is usually too narrow, so it needn't be nearer the real one than the gap without."], "caution": "The crystal's structure or ground state is in some doubt; see the notes after the results.", "structure": {"cell": {"a": 12.262, "b": 3.907, "c": 14.242}, "sites": [["Pb", "4c", 0.2458, 0.25, 0.1767], ["Sc", "4c", 0.0543, 0.25, 0.388], ["Sc", "4c", 0.0838, 0.25, 0.9072], ["Se", "4c", 0.0914, 0.25, 0.5721], ["Se", "4c", 0.2979, 0.25, 0.843], ["Se", "4c", 0.3766, 0.25, 0.5329], ["Se", "4c", 0.4642, 0.25, 0.2846]], "relaxed_in": "r²SCAN+rVV10", "starting_structure": "a calculated one from the Materials Project"}, "values": {"filled_shells": {"Pb 6s": {"electrons_per_atom": 2.0, "centre_eV": -7.23, "lower_mark_eV": -8.9, "upper_mark_eV": -1.7}, "Pb 6p": {"electrons_per_atom": 1.5, "centre_eV": null, "lower_mark_eV": null, "upper_mark_eV": -1.5}, "Sc 3d": {"electrons_per_atom": 1.6, "centre_eV": null, "lower_mark_eV": null, "upper_mark_eV": -1.0}, "Se 4p": {"electrons_per_atom": 4.7, "centre_eV": -2.16, "lower_mark_eV": -3.8, "upper_mark_eV": -0.7}}, "shares_within_0.3_eV_of_the_valence_band_top_percent": {"Se 4p": 87, "Sc 3d": 5, "Pb 6s": 4, "Pb 6p": 2, "the rest": 2}, "shares_within_0.3_eV_of_the_conduction_band_bottom_percent": {"Sc 3d": 67, "Pb 6p": 18, "Se 4p": 8, "the rest": 7}, "shares_of_the_highest_filled_state_percent": {"Se 4p": 95, "Sc 3d": 1, "Pb 6p": 1, "Pb 6s": 1, "the rest": 2}, "shares_of_the_lowest_empty_state_percent": {"Sc 3d": 63, "Pb 6p": 24, "Se 4p": 7, "the rest": 6}}, "ground_state": {"method": "r²SCAN+rVV10", "program": "our DFT code", "energy_above_hull_meV_per_atom": 5, "magnetic_order": "none"}, "notes_on_the_results": {"notes": ["Part of Pb 6p lies far down, among the s bands, which pull its lower mark down to −12.4 eV, and can pull its centre too, which comes out at −4.15 eV, so neither is given as a value.", "Part of Sc 3d lies far down, among the s bands, which pull its lower mark down to −8.4 eV, and can pull its centre too, which comes out at −2.38 eV, so neither is given as a value.", "The remaining notes are on the crystal's structure and ground state.", "The ground state's band edges weren't searched for again with spin–orbit coupling, so its gap with that may be too wide."]}, "run_times": {"this_property": ["Our DFT code, r²SCAN+rVV10 single point with density of states (28 atoms, 63 k-points, 280-point k-mesh for the density of states): 1.8 min on 16 vCPUs (AMD EPYC)."]}}